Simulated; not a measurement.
{"material": "amorphous SiO₂/largely crystalline HfO₂ with an oxide layer of V, at 10.9×10¹⁴ cations/cm²", "family": "thinner and thicker dipole layers between amorphous silica and largely crystalline hafnia", "design": {"dopant": "V", "codopant": null, "share": 50, "cations": 12}, "added_cations_1e14_per_cm2": {"V": 10.88}, "method": "Learned potentials made this structure. NEP89 quenched the two films, and PET-MAD relaxed them, and then, with every mass set to 25 u, melted the middle of the stack at 5000 K, held it at 3200 K for 4.5 ps, cooled it to 1400 K in 9 ps and then to 100 K, and relaxed it. r²SCAN at 500 eV (PAW, Γ point, dipole correction) then relaxed it for up to 12 steps, towards 0.12 eV/Å. Atoms tagged 0 stayed where the potentials put them, and those tagged 2 moved as one body. The undoped stacks' and crystalline oxides' values were calculated beforehand in the DFT code, with the same PAW files. A threshold shift is the vacuum step of a blank, which is the same stack with a layer of HfO₂, less this stack's. Each film's order is measured by the strongest Bragg peak of its outermost 12 cations, which is 1 in a perfect crystal. With only that many atoms, even a glass has a sizeable peak by chance. They are mostly atoms that are held during the melt, so either film can be less ordered nearer the layer. A cell counts only if a chain of bonds to oxygen joins the silica to the hafnia. By our own rule, a bond is within 1.25 times the sum of two covalent radii, or 3.1 Å for Ag, Cd, Hg, Tl, Pb, Bi and Po. This test wasn't applied to the blank's cells, or to those of the check against measurements. The blank's layer has as many cations as this one. What HSE06 adds to the blank is taken from a blank with eight.", "check_against_measurements": "At this dose the method failed its check. With La, Al and Y, mean shifts from the blank were 0.37 V off, where predicting no shift gives 0.29, though the three came out in the measured order. From the stack with no layer, which wasn't the check's zero, they were 0.20 V off. The measured values were interpolated or scaled from other doses, and the other elements and quantities are unchecked at this one. No measured shift was compared for V.", "limits": "There is no silicon channel, gate metal or fixed charge, and the layer was put at the interface by hand. The potentials have no explicit long-range electrostatics. PET-MAD's energies favour large dipoles more than r²SCAN's do, so it probably exaggerates differences between layers. The slab's free faces can set its gap. The melt's height is fixed by an assumed volume for each oxide, which the added thickness mostly repeats.", "zero_of_the_shifts": "The blank only adds HfO₂ to HfO₂, which should shift nothing, yet its vacuum step lies 0.41 ± 0.05 V from that of the stack with no layer, for an unknown cause. So the zero of these shifts is unsure by about that much, and those from the blank were mostly more negative than the measured ones.", "threshold_shift_of_all_cells_V": {"mean": -0.652, "standard_error": 0.079, "cells": 111, "mean_from_the_stack_with_no_layer": -0.259}, "r2SCAN": {"vacuum_step_hafnia_less_silica_eV": -0.368, "slab_gap_eV": 1.063, "highest_filled_state_shares": {"O": 0.95, "Si": 0.0, "Hf": 0.05, "V": 0.0}, "lowest_empty_state_shares": {"O": 0.26, "Si": 0.01, "Hf": 0.0, "V": 0.73}, "threshold_shift_V": -1.911, "largest_force_left_eV_per_angstrom": 0.105, "dopants": {"V": {"effective_coordination_number": 3.87, "oxygen_bond_angstrom": 1.729, "share_of_its_oxygens_on_Si": 0.06, "share_of_its_oxygens_on_Hf": 0.42}}, "strongest_Bragg_peak_of_the_outermost": {"Hf": 1.0, "Si": 0.53}, "fewest_bonds_to_cut_to_part_the_films": 2, "Si_O_Si_bridges": 47, "oxygens_on_one_Si": 2, "O_O_bonds": 0}, "structure_from_the_learned_potentials": {"cell_angstrom": [10.5, 10.5, 32.0], "elements": "O O O Si O O Si O O Si Si Si O O Si Si O Si O Si O Si Si Si O O Si O Si O O O Si Si O O Si O O Si O O Si O O O O O O O O O O Si O Si Si O O Si O O O O O O O O Si O O O O Hf Hf O O O O O O O O Hf Hf O O Hf O O O Hf O O O O Hf Hf O O O O Hf O Hf O O O Hf O Hf Hf O O O O O Hf Hf Hf O O O Hf Hf O O Hf O Hf O O O Hf O Hf O O O O Hf O Hf O O O V O V O O V V V O O O V V V V O V O O O O V O O O O O O O O O O O O V O O O O O", "tags": "011011110011110001000010000011011101011110111101000011001110011110001010212112212221211212111111112222111222212212111221122122111222221121122211111111111111111111111111111111111111111111", "positions_angstrom": [[9.99, 1.163, 5.467], [6.664, 1.462, 10.594], [3.742, 8.644, 18.56], [6.334, 0.602, 7.256], [10.114, 8.257, 9.433], [7.854, 5.363, 12.505], [8.361, 3.958, 11.925], [0.508, 9.389, 11.481], [8.33, 4.993, 7.959], [7.31, 4.896, 9.223], [0.097, 1.674, 9.318], [4.213, 8.502, 9.933], [8.342, 9.792, 10.787], [0.799, 2.636, 10.384], [10.016, 8.405, 7.847], [2.273, 7.023, 7.077], [2.165, 5.665, 6.179], [7.527, 6.696, 11.662], [5.89, 4.426, 8.543], [10.462, 2.546, 6.256], [2.137, 4.033, 8.248], [7.879, 7.685, 6.033], [3.772, 4.194, 11.718], [8.198, 4.75, 6.342], [9.816, 9.944, 7.346], [5.176, 10.099, 6.704], [4.969, 8.501, 6.926], [7.59, 0.715, 6.238], [6.14, 2.138, 11.937], [7.126, 6.28, 10.107], [8.616, 7.689, 7.471], [4.879, 3.055, 11.565], [0.863, 3.883, 11.384], [9.6, 8.768, 10.88], [2.608, 6.528, 8.602], [8.002, 3.909, 10.324], [9.007, 10.452, 6.021], [2.265, 3.78, 12.248], [3.605, 4.757, 10.226], [7.771, 0.534, 9.932], [2.771, 0.424, 11.509], [3.49, 7.952, 6.482], [4.69, 6.868, 12.494], [8.909, 7.561, 11.706], [9.066, 1.437, 9.705], [5.364, 0.961, 12.728], [8.546, 9.016, 5.27], [9.965, 3.883, 12.201], [6.987, 0.029, 8.622], [0.841, 7.789, 7.126], [8.214, 6.169, 5.5], [1.482, 3.083, 5.895], [4.101, 7.318, 11.041], [4.286, 0.005, 11.995], [6.249, 7.796, 6.188], [5.566, 3.624, 7.144], [2.312, 5.162, 9.387], [6.247, 7.357, 12.429], [1.026, 0.362, 9.392], [2.477, 4.132, 6.663], [10.492, 2.224, 7.838], [7.432, 2.819, 12.647], [4.963, 9.717, 10.75], [2.671, 8.997, 9.745], [4.508, 5.276, 12.643], [5.664, 2.043, 7.457], [4.088, 3.887, 6.516], [4.992, 8.235, 8.515], [1.736, 10.035, 10.575], [6.736, 4.058, 6.096], [1.042, 5.2, 10.412], [9.41, 3.754, 5.912], [3.518, 0.402, 24.716], [8.856, 0.507, 22.665], [2.106, 5.658, 25.201], [6.446, 8.683, 16.542], [2.231, 9.184, 23.052], [8.726, 2.16, 26.681], [8.728, 9.156, 26.682], [2.311, 5.797, 23.071], [0.99, 0.409, 24.916], [6.242, 3.91, 24.916], [0.669, 9.159, 26.728], [3.769, 6.644, 19.477], [10.022, 0.408, 26.308], [7.543, 5.684, 23.12], [3.112, 5.079, 20.621], [2.107, 9.158, 25.202], [4.861, 2.853, 22.093], [8.727, 5.66, 26.684], [2.104, 1.932, 15.568], [9.646, 3.693, 22.741], [7.54, 2.311, 23.116], [9.995, 9.268, 22.398], [0.295, 9.168, 19.065], [5.758, 5.688, 15.679], [3.89, 7.22, 22.635], [6.434, 4.079, 22.324], [8.77, 7.403, 24.724], [3.476, 9.156, 26.674], [8.77, 0.404, 24.725], [0.668, 2.159, 26.729], [10.075, 7.0, 18.736], [1.922, 10.223, 17.343], [1.16, 5.696, 21.259], [6.242, 0.411, 24.916], [3.517, 3.906, 24.718], [0.989, 3.908, 24.913], [4.77, 7.408, 26.303], [0.525, 1.5, 18.548], [7.358, 9.16, 25.209], [2.105, 2.16, 25.201], [7.544, 9.175, 23.101], [5.916, 2.159, 26.73], [4.806, 9.108, 22.8], [1.044, 3.796, 21.826], [10.225, 3.834, 16.966], [4.769, 0.408, 26.302], [10.022, 3.908, 26.307], [1.124, 9.089, 21.237], [2.563, 2.053, 23.122], [0.992, 7.408, 24.915], [6.243, 7.41, 24.918], [3.246, 3.897, 22.5], [4.77, 3.908, 26.302], [5.917, 5.658, 26.73], [6.605, 1.979, 19.354], [6.325, 9.022, 21.415], [8.282, 3.789, 21.206], [7.357, 2.16, 25.208], [3.475, 2.157, 26.672], [3.477, 5.66, 26.673], [0.67, 5.657, 26.728], [10.022, 7.408, 26.307], [5.001, 7.48, 20.868], [8.86, 7.343, 22.521], [3.519, 7.404, 24.717], [10.224, 0.155, 16.237], [8.441, 5.702, 19.181], [8.767, 3.907, 24.725], [7.357, 5.659, 25.21], [5.916, 9.161, 26.729], [3.44, 0.316, 22.53], [1.717, 9.636, 14.435], [3.784, 7.295, 13.801], [4.365, 3.492, 16.521], [6.786, 8.142, 17.978], [4.832, 5.406, 22.787], [8.483, 1.29, 19.754], [9.771, 1.146, 20.775], [7.679, 7.662, 21.006], [0.069, 0.029, 17.982], [5.595, 0.636, 19.427], [2.688, 3.376, 16.461], [6.187, 4.747, 20.358], [0.291, 4.947, 19.345], [8.769, 0.254, 18.444], [7.55, 4.341, 19.433], [1.9, 6.359, 16.86], [0.952, 0.666, 15.036], [5.358, 5.113, 17.08], [6.291, 9.514, 19.156], [0.175, 3.458, 18.418], [2.451, 7.628, 15.948], [10.37, 7.281, 20.745], [4.888, 0.364, 20.919], [2.244, 0.14, 20.944], [3.524, 9.898, 17.528], [4.351, 0.817, 18.214], [10.184, 1.878, 23.155], [2.086, 4.837, 15.795], [8.497, 7.976, 17.97], [1.79, 6.882, 18.62], [7.514, 0.297, 21.002], [0.208, 6.502, 16.812], [3.986, 9.594, 13.29], [2.06, 3.306, 18.034], [0.15, 1.249, 13.828], [10.139, 5.737, 22.688], [6.719, 4.252, 17.809], [3.24, 8.795, 14.597], [5.782, 6.693, 18.254], [3.661, 5.68, 17.641], [2.448, 7.502, 21.077], [8.916, 2.933, 18.98], [4.115, 9.59, 15.875]]}, "structure_after_r2SCAN": {"cell_angstrom": [10.5, 10.5, 32.0], "elements": "O O O Si O O Si O O Si Si Si O O Si Si O Si O Si O Si Si Si O O Si O Si O O O Si Si O O Si O O Si O O Si O O O O O O O O O O Si O Si Si O O Si O O O O O O O O Si O O O O Hf Hf O O O O O O O O Hf Hf O O Hf O O O Hf O O O O Hf Hf O O O O Hf O Hf O O O Hf O Hf Hf O O O O O Hf Hf Hf O O O Hf Hf O O Hf O Hf O O O Hf O Hf O O O O Hf O Hf O O O V O V O O V V V O O O V V V V O V O O O O V O O O O O O O O O O O O V O O O O O", "tags": "011011110011110001000010000011011101011110111101000011001110011110001010212112212221211212111111112222111222212212111221122122111222221121122211111111111111111111111111111111111111111111", "positions_angstrom": [[9.99, 1.163, 5.467], [6.718, 1.304, 10.708], [3.843, 8.144, 18.598], [6.334, 0.602, 7.256], [10.153, 8.2, 9.422], [7.937, 5.3, 12.497], [8.345, 3.872, 11.905], [0.52, 9.347, 11.478], [8.33, 4.993, 7.959], [7.31, 4.896, 9.223], [0.128, 1.625, 9.303], [4.246, 8.466, 9.959], [8.357, 9.669, 10.73], [0.858, 2.592, 10.346], [10.016, 8.405, 7.847], [2.273, 7.023, 7.077], [2.165, 5.665, 6.179], [7.611, 6.64, 11.676], [5.89, 4.426, 8.543], [10.462, 2.546, 6.256], [2.137, 4.033, 8.248], [7.879, 7.685, 6.033], [3.801, 4.088, 11.65], [8.198, 4.75, 6.342], [9.816, 9.944, 7.346], [5.176, 10.099, 6.704], [4.969, 8.501, 6.926], [7.59, 0.715, 6.238], [6.1, 2.039, 11.964], [7.186, 6.268, 10.119], [8.616, 7.689, 7.471], [4.844, 2.896, 11.446], [0.875, 3.823, 11.364], [9.642, 8.696, 10.873], [2.608, 6.528, 8.602], [7.955, 3.854, 10.307], [9.007, 10.452, 6.021], [2.288, 3.738, 12.218], [3.603, 4.725, 10.198], [7.805, 0.455, 9.939], [2.764, 0.336, 11.589], [3.49, 7.952, 6.482], [4.795, 6.731, 12.442], [8.993, 7.492, 11.728], [9.108, 1.363, 9.733], [5.298, 0.916, 12.813], [8.546, 9.016, 5.27], [9.957, 3.74, 12.151], [6.987, 0.029, 8.622], [0.841, 7.789, 7.126], [8.214, 6.169, 5.5], [1.482, 3.083, 5.895], [4.189, 7.232, 11.017], [4.265, -0.105, 12.1], [6.249, 7.796, 6.188], [5.566, 3.624, 7.144], [2.304, 5.158, 9.385], [6.327, 7.282, 12.446], [1.072, 0.318, 9.391], [2.477, 4.132, 6.663], [10.492, 2.224, 7.838], [7.364, 2.797, 12.652], [4.966, 9.66, 10.825], [2.696, 8.938, 9.794], [4.667, 5.128, 12.521], [5.664, 2.043, 7.457], [4.088, 3.887, 6.516], [4.992, 8.235, 8.515], [1.757, 9.99, 10.598], [6.736, 4.058, 6.096], [1.034, 5.164, 10.415], [9.41, 3.754, 5.912], [3.457, -0.098, 24.843], [8.814, -0.001, 22.802], [2.044, 5.159, 25.328], [6.458, 8.177, 16.685], [2.177, 8.702, 23.173], [8.665, 1.66, 26.808], [8.667, 8.656, 26.809], [2.272, 5.306, 23.186], [0.929, -0.091, 25.043], [6.18, 3.41, 25.043], [0.607, 8.66, 26.855], [3.769, 6.148, 19.602], [9.961, -0.092, 26.435], [7.523, 5.158, 23.233], [3.103, 4.602, 20.727], [2.045, 8.659, 25.328], [4.81, 2.359, 22.172], [8.666, 5.16, 26.81], [2.144, 1.513, 15.672], [9.621, 3.223, 22.901], [7.461, 1.792, 23.239], [9.953, 8.74, 22.552], [0.34, 8.686, 19.132], [5.885, 5.173, 15.822], [3.858, 6.709, 22.772], [6.395, 3.554, 22.46], [8.708, 6.903, 24.85], [3.415, 8.657, 26.801], [8.709, -0.096, 24.852], [0.606, 1.66, 26.856], [10.126, 6.502, 18.806], [2.017, 9.764, 17.472], [1.137, 5.223, 21.385], [6.181, -0.089, 25.042], [3.456, 3.406, 24.845], [0.928, 3.409, 25.04], [4.708, 6.909, 26.43], [0.601, 1.019, 18.699], [7.297, 8.66, 25.336], [2.043, 1.66, 25.328], [7.483, 8.692, 23.214], [5.854, 1.659, 26.856], [4.759, 8.614, 22.915], [1.011, 3.32, 21.94], [10.296, 3.312, 17.072], [4.708, -0.092, 26.428], [9.961, 3.408, 26.434], [1.098, 8.608, 21.387], [2.52, 1.553, 23.242], [0.93, 6.908, 25.042], [6.182, 6.91, 25.045], [3.2, 3.388, 22.628], [4.708, 3.409, 26.429], [5.855, 5.159, 26.857], [6.686, 1.518, 19.475], [6.286, 8.52, 21.535], [8.281, 3.232, 21.339], [7.295, 1.66, 25.335], [3.414, 1.657, 26.798], [3.415, 5.16, 26.8], [0.608, 5.158, 26.854], [9.961, 6.908, 26.434], [4.984, 6.976, 20.997], [8.809, 6.853, 22.658], [3.458, 6.905, 24.843], [10.306, -0.283, 16.347], [8.5, 5.178, 19.317], [8.706, 3.407, 24.852], [7.296, 5.16, 25.337], [5.855, 8.661, 26.856], [3.414, -0.173, 22.652], [1.741, 9.251, 14.512], [3.894, 7.064, 13.77], [4.418, 3.014, 16.642], [6.827, 7.647, 18.119], [4.799, 4.9, 22.927], [8.594, 0.793, 19.889], [9.855, 0.478, 20.9], [7.655, 7.175, 21.13], [0.133, -0.439, 18.096], [5.692, 0.168, 19.589], [2.751, 2.931, 16.587], [6.225, 4.258, 20.497], [0.376, 4.49, 19.411], [8.825, -0.218, 18.541], [7.594, 3.829, 19.589], [1.988, 5.952, 16.9], [0.984, 0.264, 15.136], [5.451, 4.636, 17.228], [6.341, 9.016, 19.293], [0.267, 2.972, 18.528], [2.576, 7.213, 15.96], [10.374, 6.809, 20.801], [4.915, -0.108, 21.049], [2.252, -0.373, 21.055], [3.623, 9.433, 17.611], [4.474, 0.318, 18.334], [10.123, 1.392, 23.246], [2.16, 4.4, 15.904], [8.538, 7.472, 18.076], [1.85, 6.444, 18.662], [7.525, -0.16, 21.088], [0.299, 6.079, 16.85], [3.997, 9.416, 13.35], [2.139, 2.84, 18.173], [0.151, 0.867, 13.954], [10.113, 5.278, 22.782], [6.776, 3.719, 17.95], [3.302, 8.48, 14.642], [5.872, 6.174, 18.396], [3.737, 5.227, 17.736], [2.429, 7.018, 21.187], [9.035, 2.44, 19.163], [4.199, 9.219, 15.923]]}, "notes_on_the_results": {"note": "This is one small cell. Its step scatters from cell to cell by 0.6 to 1.2 V, depending on the layer, so only the mean of many is a prediction. A state's shares are as the DFT code divides it among the atoms, and another division would give other shares. In 27 of the 111 cells in the mean, cutting 3 bonds or fewer would part the two films. The other 84 have a mean shift of −0.61 ± 0.08 V."}, "run_times": ["melt and quench of 2 cells with the learned potential PET-MAD, 64 runs (186 atoms): 2,496 to 8,073 s each on 4 vCPUs (AMD EPYC, Intel Xeon).", "r²SCAN relaxation, 127 runs (186 atoms): 136 to 1,476 s each on 16 vCPUs (AMD EPYC, Intel Xeon).", "HSE06 single point, 4 runs (186 atoms): 783 to 1,793 s each on 16 vCPUs (AMD EPYC, Intel Xeon)."]}